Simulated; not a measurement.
{"material": "amorphous La₆₂Si₂₃Hf₉Al₆ oxide", "nominal_atomic_percent": {"Al": 2.26, "Hf": 3.38, "La": 23.31, "O": 62.41, "Si": 8.65}, "how_its_cells_were_made": "The learned potential PET-MAD-S 1.6 cooled 6 melts of about 102 atoms (starting temperature 3400 to 4400 K) at 75 to 97 K/ps, with its pressure corrected to DFT's, to 45% of their starting temperature, and then to 300 K in a few ps. VASP, in r²SCAN+rVV10 without spin, then relaxed each glass's atoms and volume at 0 K. Springs kept the hot anions from pairing. So fast a quench leaves more disorder than a real glass has, and the composition may really crystallise or unmix.", "cells": 6, "density": {"method": "The volume that VASP's r²SCAN+rVV10 gave after the learned potential's quench.", "known_error": "It was 4% from the measured density (root mean square) in 45 oxide glasses and dense films.", "g_per_cm3": 5.65}, "thermal_conductivity": {"method": "Calculated by the harmonic theory of Allen and Feldman, in r²SCAN+rVV10 without spin, by our plane-wave PAW DFT code. That relaxed each cell's atoms again at its volume, to 0.003 eV/Å, and found its force constants by perturbation theory, at 500 eV and Γ. They were interpolated to 4×4×4 wavevectors, with the long-ranged forces of the Born charges. A mode's diffusivity sums its couplings to the others by the heat flux, and we gave that sum's delta function a Gaussian's standard deviation of 0.92 to 0.96 meV, which is four spacings of the lower half of the modes. The modes have Bose–Einstein statistics, and the structure is frozen at every temperature. Anharmonicity, the long free paths of sound waves, any electrons' heat and a film's interfaces are left out.", "known_error": "It usually reads low, and it failed its check on films. For about 55 bulk oxide glasses at room temperature, it gave a median 0.8 of the measured value, and 0.65 to 1.1 for eight in ten. About a quarter of those were measured as diffusivities, which we multiplied by our own heat capacities. For 19 oxide and nitride films the median was 0.8 too, but that range was 0.5 to 1.6, and it predicted the changes between one laboratory's films no better than assuming none. In–Zn and In–Ga–Zn oxides read 0.45 to 0.75, and no oxide of Hf or Zr could be checked. Other temperatures are nearly unchecked, and the cold values can be much lower still, as Si₃N₄'s was at 100 K.", "numerical_tests": "In tests on three to fourteen oxide cells each, other k-points, a higher cutoff or HSE06 moved the value at 300 K by under 2%. Twice the atoms moved Al₂O₃'s by 2%, and SiO₂'s by −1 ± 8%. VASP's force constants, with our own sum, agreed within 3% in two cells.", "at_300_k_w_per_m_k": 0.669, "its_standard_error_over_the_cells": 0.006, "by_cell_at_300_k_w_per_m_k": {"1": 0.653, "2": 0.681, "3": 0.683, "4": 0.663, "5": 0.651, "6": 0.684}, "thermal_diffusivity_at_300_k_mm2_per_s": 0.32, "by_temperature_w_per_m_k": {"100 K": 0.385, "150 K": 0.501, "200 K": 0.58, "250 K": 0.633, "300 K": 0.669, "400 K": 0.714, "500 K": 0.739, "600 K": 0.754}}, "minimum_thermal_conductivity": {"method": "Cahill and Pohl's formula, for comparison, with the speeds of sound from Voigt's averages of VASP's r²SCAN+rVV10 elastic constants. For those a learned potential proposed how the ions follow a strain.", "known_error": "For about 75 oxides and nitrides, the value at 300 K was a median 1.0 times the measured one, and 0.7 to 1.6 for eight in ten. Such cells' Young's moduli average about a fifth under the measured ones, so the speeds are probably a tenth low.", "longitudinal_and_transverse_speeds_km_per_s": [4.73, 2.38], "at_300_k_w_per_m_k": 0.79, "at_high_temperature_w_per_m_k": 0.86}, "thermodynamics": {"method": "Our harmonic sums over the same r²SCAN+rVV10 modes of our DFT code, at constant volume.", "known_error": "They weren't checked against measurements. They leave out anharmonicity, expansion, the glass transition and the configurational entropy.", "heat_capacity_j_per_g_k": {"100 K": 0.177, "150 K": 0.25, "200 K": 0.303, "250 K": 0.342, "300 K": 0.371, "400 K": 0.409, "500 K": 0.432, "600 K": 0.447}, "vibrational_entropy_at_300_k_j_per_k_and_mole_of_atoms": 22.2, "zero_point_energy_mev_per_atom": 66.9}, "vibrations": {"method": "Our sums over the same harmonic r²SCAN+rVV10 modes and Allen–Feldman diffusivities of our DFT code, with the cells pooled. A participation ratio is 1 where all atoms share a mode's energy equally.", "known_error": "They weren't checked against measurements. In four cells of various glasses, VASP's wavenumbers agreed within about 5 cm⁻¹ (root mean square). So small a cell describes the lowest band poorly, and overstates a localised mode's participation ratio.", "columns": ["per cent of the modes", "their mean diffusivity in mm²/s", "per cent of the conductivity at 300 K", "their mean participation ratio at Γ", "per cent of the infrared intensity at Γ, by the Born charges of every cell"], "by_wavenumber_per_cm": {"0 to 100": [12.8, 0.547, 28.4, 0.24, 1.6], "100 to 200": [21.4, 0.334, 28.1, 0.34, 11.5], "200 to 300": [16.9, 0.239, 14.7, 0.38, 20.3], "300 to 400": [13.1, 0.283, 12.1, 0.3, 18.1], "400 to 500": [11.4, 0.302, 9.8, 0.33, 10.9], "500 to 600": [8.3, 0.26, 5.2, 0.3, 6.6], "600 to 700": [3.1, 0.081, 0.5, 0.09, 3.7], "700 to 800": [1.9, 0.045, 0.1, 0.06, 2.8], "800 to 900": [5.2, 0.062, 0.4, 0.08, 9.7], "900 to 1000": [4.9, 0.128, 0.6, 0.09, 12.1], "1000 to 1100": [1.1, 0.086, 0.1, 0.04, 2.8]}}, "dielectric_response": {"method": "Perturbation theory in r²SCAN+rVV10 by our DFT code, on a shifted 2×2×2 mesh, with the ions' part from the harmonic modes at Γ. One soft mode can dominate that part in a cell, so these are medians over every cell.", "known_error": "These weren't themselves checked against measurements. In 356 oxide cells both constants were a median 2% above those of a method in VASP, whose static constant erred by about 25% against measured oxides. That one was 1.6 to 1.8 times too high for five of nine films with much La or Zr, and only 0.4 to 0.6 of the four highest measured constants, those of Nb₂O₅, SrTa₂O₆, LaLuO₃ and a bismuth borate.", "electronic_dielectric_constant": 3.68, "static_dielectric_constant": 18.1, "mean_born_charges_e": {"Al": 2.69, "Hf": 4.58, "La": 4.07, "O": -2.29, "Si": 3.17}}, "run_times": ["r²SCAN+rVV10 relaxation, perturbation theory with a field and Allen–Feldman sums in our DFT code, 6 runs (101 to 104 atoms): 654 to 848 s each on 16 vCPUs (AMD EPYC)."]}